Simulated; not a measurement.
{"formula": "Cu2CdGeTe2Se2", "space_group": "C2", "property": "point defect", "of": {"defect": "V on Cu's site"}, "method": {"name": "HSE06 supercell at one k-point, with the atoms held where r²SCAN+rVV10 left them after a search in PBEsol, and corrected for its size", "program": "VASP 6.6.1, with our DFT code for the band gap and the permittivities, and pydefect 0.10.1 for the correction", "known_error": "Twelve levels of V to Ni in five semiconductors, none an oxide or halide, lay 0.2 eV too near the valence band on average and up to 0.75."}, "notes": ["Where V has a partly filled d or f shell, its levels are less sure, since its structures and spins come from semilocal functionals, and a hybrid too can misplace such a shell.", "Only the nearest neighbours are listed, so longer bonds may be left out.", "The remaining notes are on the crystal's structure and ground state.", "The ground state's two gaps alone don't show whether spin–orbit coupling has inverted the bands.", "r²SCAN+rVV10 puts Cu's and Ag's filled d levels too high, so such a compound's gap is typically 0.6 to 1.1 eV too narrow, and can close."], "caution": "Some of these results are doubtful; see the notes after them.", "values": {"host_band_gap_eV": 0.79, "stable_charges": [1, 0], "further_charges_may_be_stable": true, "transition_levels": [{"charges": "+1/0", "above_valence_band_eV": null, "below_conduction_band_eV": null}]}, "structure": {"cell": {"a": 12.835, "b": 5.953, "c": 5.943, "beta": 116.65}, "sites": [["Cu", "4c", 0.2498, 0, 0.2764], ["Cd", "2a", 0, 0.4912, 0], ["Ge", "2b", 0, 0.0285, 0.5], ["Te", "4c", 0.1401, 0.7749, 0.8708], ["Se", "4c", 0.1336, 0.2421, 0.3976]], "relaxed_in": "r²SCAN+rVV10", "starting_structure": "a calculated one from the Open Quantum Materials Database"}, "ground_state": {"method": "r²SCAN+rVV10", "program": "our DFT code", "energy_above_hull_meV_per_atom": 21, "magnetic_order": "none"}, "notes_on_the_results": {"notes": ["Charges from +4 to −4 were calculated, in a supercell of 48 atoms whose images lie 11.0 Å apart. There, at one mean-value k-point, away from Γ, VASP relaxed 50 defect structures with PBEsol, and then, with r²SCAN+rVV10, the best at each charge that the defect held. A relaxation stops, often at its first step in the second functional, once it is predicted to gain under 4 meV more in the first or 8 meV in the second, and that gain is counted. One that runs out of steps may have up to 50 meV left. The size correction (after Kumagai and Oba) uses a static permittivity of 12.5 to 13.6 by axis, from our DFT code's perturbation theory with r²SCAN. That functional gives this crystal a direct gap of only 0.20 eV, so the permittivity is a rough one, from a coarse k-mesh that avoids the points of high symmetry.", "VASP then ran HSE06 on six of the defect's structures and on the perfect cell, with the atoms held. Those are the states that were stable in r²SCAN or might become so, with any other spin that lay lowest in PBEsol but that neither of the two could hold, and the hybrid hasn't tested any other charge. The valence-band top is the perfect cell's highest level, moved by r²SCAN's step from its k-point to the true top, and the gap of 0.8 eV is HSE06's by our DFT code. These values leave out spin–orbit coupling, which narrows the ground state's gap by 0.07 eV.", "As the Fermi level rises through the gap, the defect's charge goes from +1 to 0. (+1/0) isn't settled: at a charge of 0, a further electron may well be held like the one before it, but this method can't show by how much. It isn't known whether the defect can turn negative.", "Counting from the valence-band top, the study from r²SCAN+rVV10's energies, in the same gap, has (+2/+1) at 0.21 eV; (+1/0) not settled.", "At a charge of +1, with three unpaired electrons and 92% of the atoms' spin on one V, it has 2 Se at 2.49 Å and 2 Te at 2.74 Å, where Cu had 2 Se at 2.40 Å and 2 Te at 2.56 Å, and lies 0.3 Å off the site.", "In HSE06 some of the charge is in a band at a charge of +4, so that state is left out.", "These further numbers aren't settled. By HSE06's own states, at +4, +2, +1, 0 and −1, (+1/0) lies 0.54 eV inside the conduction band. The energy of so spread an electron depends on the cell. At its one k-point, the perfect crystal's lowest empty level lies 0.78 eV above the conduction-band bottom, and the electron gains up to 0.11 eV by exchange with itself."]}, "run_times": {"this_property": ["Our DFT code, r²SCAN single point, 2 runs (8 atoms): 12 s (48 k-points) and 20 s (200 k-points) on 4 vCPUs (AMD EPYC).", "Our DFT code, r²SCAN single point with band energies (8 atoms, 135 k-points, bands at 179 k-points): 12 s on 16 vCPUs (Intel Xeon).", "Our DFT code, r²SCAN single point with band energies (8 atoms, 135 k-points, bands at 5 k-points): 14 s on 4 vCPUs (AMD EPYC).", "Our DFT code, HSE06 single point with band energies, 2 runs (8 atoms, 75 k-points): 2.1 min (bands at 1 k-point) and 2.5 min (bands at 5 k-points) on 16 vCPUs (AMD EPYC).", "Our DFT code, HSE06 single point (8 atoms, 75 k-points): 99 s on 16 vCPUs (AMD EPYC).", "Our DFT code, r²SCAN single point with band energies (8 atoms, 5×5×5 k-mesh, bands at 4 k-points): 20 s on 4 vCPUs (AMD EPYC).", "Our DFT code, r²SCAN DFPT permittivity and Born charges with their ground state (8 atoms, 42 k-points): 3.2 min on 16 vCPUs (AMD EPYC).", "Our DFT code, r²SCAN DFPT Γ-point phonons with their ground state (8 atoms, 42 k-points): 15 min on 16 vCPUs (AMD EPYC).", "pydefect, finite-size charge corrections, 61 runs: 2 to 3 s each on 4 vCPUs (AMD EPYC), summing to 2.8 min.", "Its runs, timed or not, include those on the perfect crystal, and the semilocal search for the defect's structures."]}}